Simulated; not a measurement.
{"step": "TaBr3* → TaBr2* + Br*", "face": "TaSi₂(10-12)", "about": "Part of a network of reactions for the thermal atomic layer deposition of TaSi2 on itself. The slab was cut from the crystal at rev-vdW-DF2's lattice (a = 4.800, c = 6.586 Å), and is 7.6 Å thick, with its lowest 52% of atoms held and Si outermost. In rev-vdW-DF2 it had the lowest surface energy of 24 endings of 6 low-index faces that aren't polar, each in its smallest cell, at chemical potentials midway between those of the film's equilibria with its two neighbouring solids. In rev-vdW-DF2's tests of this slab with Cl, CO and an adatom, a finer k-mesh than the energies' moved an energy of adsorption by up to 0.009 eV (0.6%), a wider cell (where the site was the same) by 0.01 eV (0.7%), and more held layers by 0.06 eV (3.8%), where the percentages are of those energies' mean size.", "method": "Plane-wave PAW DFT in our DFT code. rev-vdW-DF2 made the structures and vibrations, from starts that learned potentials proposed, and r²SCAN+rVV10, optB88-vdW and RPBE are single points on those structures. optB88-vdW is close kin to rev-vdW-DF2, so their agreement shows little, and RPBE has no dispersion, so it binds large fragments too weakly. A star marks what is adsorbed. Each fragment is alone in its cell on a clean face, where a film that grows is crowded and rough. Energies are electronic, with no zero-point energy unless they say so. The slab is Ta27Si60, with its lowest 45 atoms held, in a cell of 1.53 nm² by 25 Å, with a dipole correction. Its k-mesh is 2×2 shifted for structures and 3×3 shifted for energies, which are extrapolated from a Gaussian smearing of 0.2 eV. Each energy had a search for lower electronic states. rev-vdW-DF2's also tested for a magnet, and the other methods have spin only where it found one. Wavenumbers are with the slab held still, so by the reduced mass the stretch of a bond to one of its atoms is too low, by up to about half where that atom is much the lighter. Reactants and products are each at their lowest found, and apart, from runs that aren't among those timed here. Atoms count as bonded within 1.22 times the sum of their covalent radii plus 0.1 Å, and hollows of different stacking aren't told apart.", "search": "The learned potential PET-MAD began 18 scans and 40 guesses with the bonds half made, and refined the lowest, which it also tried at 24 other places. Another learned potential climbed from 32 copies of the lowest tops. DFT tried 3 of the lowest paths, and a lower one may exist. Moves between sites and conformers are taken to be faster than the step. One calculator jumped between all these structures, which is the likely cause of any warning on its trajectory's energy.", "known_errors": ["Against 15 barriers of small molecules on Ru, Rh, Ir and NiAl, derived from measurements (three are those of functionals that match molecular beams, one of them RPBE), the mean absolute error was 0.41 eV (46% of the mean size) in rev-vdW-DF2, 0.50 (55%) in r²SCAN+rVV10, 0.35 (39%) in optB88-vdW and 0.16 (18%) in RPBE. On average rev-vdW-DF2 put the 7 from the gas 0.56 eV (77%) too low, the 5 splittings on the surface 0.29 eV (31%) too low and the 3 recombinations 0.28 eV (22%) too high. In rev-vdW-DF2, 29 differences between them of over 0.2 eV (0.87 on average) were 58% off, and 86% had the right sign. So rev-vdW-DF2 missed our pass mark (0.2 eV and 25%, with differences under 50% off and 85% right in sign). RPBE met it. Trends between faces are barely tested. No measured case had a halogen, a precursor or a large ligand, or was on Mo or a silicide.", "In all 26 whole reactions that were checked against tabulated enthalpies (of metal halides, carbonyls and RuO₄), all four methods put the way from the gaseous precursor to the film too far uphill, by a mean 1.6 to 1.9 eV a molecule (47% to 57% of the mean size). Their spread doesn't show this error, and how it's shared among the steps is unknown.", "A random 162 steps were searched again on PET-MAD alone, about three times as hard and from another seed. In rev-vdW-DF2 its top was over 0.1 eV lower (about 14% of a typical barrier) in 24, and that much higher in 11. Only 10 of the lower ones were converged saddles that lead to the products, and those were at most 0.5 eV lower.", "As a test of the program alone, VASP made r²SCAN+rVV10 single points on the same structures for 1099 steps of smaller fragments without spin. Its barriers differed from our DFT code's by a mean 0.004 eV (0.6% of their mean size), and by at most 0.03."], "outcome": "The top is a saddle that was converged on DFT's forces, with a negative curvature along its mode. DFT relaxations from its two sides gave the structures before and after it. Those could stop at 0.05 eV/Å, so either may be a shelf and no true minimum.", "top_above_the_reactants_eV": {"rev-vdW-DF2": 0.27, "r²SCAN+rVV10": 0.39, "optB88-vdW": 0.31, "RPBE": 0.17, "range": "0.22 eV, 77% of their mean size (0.12 eV without RPBE)"}, "reaction_energy_eV": {"rev-vdW-DF2": -0.08, "r²SCAN+rVV10": -0.03, "optB88-vdW": -0.02, "RPBE": -0.17, "range": "0.15 eV, of values near zero (0.06 eV without RPBE)", "signs": "too near zero to tell"}, "rates": {"about": "By transition-state theory, at kT/h over the highest in free energy of the top and the two sides, with no tunnelling, diffusion or count of equivalent paths. Where two fragments meet, a constant is per site, and is to be multiplied by both coverages. The adsorbate's atoms vibrate harmonically on a rigid slab, with imaginary modes and those under 50 cm⁻¹ raised to that, which understates the entropy of what is loosely bound.", "°C": [200, 300, 400], "forward": {"rev-vdW-DF2_zero_point_change_to_the_top_eV": -0.01, "rev-vdW-DF2_prefactor_over_the_top_at_300_°C_per_s": "4.0e+12", "log10_rate_constant_per_s": {"rev-vdW-DF2": [9.8, 10.3, 10.6], "r²SCAN+rVV10": [8.6, 9.3, 9.8], "optB88-vdW": [9.4, 9.9, 10.4], "RPBE": [10.9, 11.2, 11.4], "range": [2.3, 1.9, 1.6], "range_without_RPBE": [1.2, 1.0, 0.8]}}, "backward": {"rev-vdW-DF2_zero_point_change_to_the_top_eV": -0.01, "rev-vdW-DF2_prefactor_over_the_top_at_300_°C_per_s": "2.4e+12", "log10_rate_constant_per_s": {"rev-vdW-DF2": [8.7, 9.3, 9.8], "r²SCAN+rVV10": [8.0, 8.8, 9.3], "optB88-vdW": [8.8, 9.5, 9.9], "RPBE": [8.8, 9.5, 9.9], "range": [0.8, 0.7, 0.6], "range_without_RPBE": [0.8, 0.7, 0.6]}}}, "in_rev-vdW-DF2": {"apart": {"TaBr3*": "Ta to 4 Si and 2 Ta; Br to 1 Ta (×2)", "TaBr2*": "Ta to 5 Si and 2 Ta; Br to 1 Ta", "Br*": "Br to 1 Si and 1 Ta"}, "along_the_path": {"before": {"eV_against_the_top_on_the_structures_mesh": -0.12, "parting_Ta1–Br3_Å": 2.75, "bonded": "Ta to 5 Si and 2 Ta; Br to 1 Si; Br to 1 Ta"}, "top": {"eV_against_the_top_on_the_structures_mesh": 0.0, "parting_Ta1–Br3_Å": 3.26, "bonded": "Ta to 5 Si and 2 Ta; Br to 1 Si; Br to 1 Ta"}, "after": {"eV_against_the_top_on_the_structures_mesh": -0.3, "parting_Ta1–Br3_Å": 4.09, "bonded": "Ta to 5 Si and 2 Ta; Br to 1 Si; Br to 1 Si and 1 Ta"}}, "at_the_top": {"bonds_to_the_slab_Å": {"Ta1–Si(s)": [2.54, 2.61, 2.68, 2.79, 2.84], "Ta1–Ta(s)": [3.13, 3.2], "Br2–Si(s)": [2.44], "Br3–Ta(s)": [2.66]}, "own_bonds_Å": {"Ta1–Br2": 2.83, "Ta1–Br3": 3.26, "Ta1–Br4": 2.49}, "bader_charge_e": -0.34, "bader_charges_e": {"Ta1": 1.2, "Br2": -0.53, "Br3": -0.5, "Br4": -0.51}, "work_function_eV": {"clean": 4.94, "with_it": 5.23}, "d_band_centre_of_the_bonded_atoms_when_clean_eV": 0.62, "largest_move_of_a_slab_atom_Å": 0.37, "wavenumbers_cm-1": "68i 38 43 55 72 83 91 118 128 154 165 231", "structure_Å": "Ta1 0.00 0.00 0.96; Br2 0.23 -2.48 2.31; Br3 -2.96 -0.97 1.92; Br4 0.30 1.03 3.21; Si(s) -0.14 0.05 -1.64; Ta(s) 0.65 2.60 -0.79; Ta(s) -2.49 -0.91 -0.70; Si(s) 1.69 -1.50 -0.68; Si(s) 2.37 0.81 -0.01; Si(s) -0.58 -2.61 0.01; Si(s) -1.74 1.60 0.03"}}, "doubts": ["Some of these results are doubtful; see the notes after them."], "notes_on_the_results": {"doubts": ["TaBr3* moves distant atoms of the slab by up to 0.9 Å, so its energy may include a change of the face itself."]}, "run_times": ["a search for a fragment's poses with the learned potential PET-MAD (91 atoms): 744 s on 16 vCPUs (AMD EPYC).", "a search for a step's saddles with the learned potential PET-MAD (91 atoms): 559 s on 16 vCPUs (AMD EPYC).", "rev-vdW-DF2 search for a saddle and its ends in our DFT code, with the learned potential PET-MAD choosing the steps (91 atoms): 1,243 s on 16 vCPUs (AMD EPYC).", "rev-vdW-DF2 relaxation of a slab in our DFT code (87 atoms): 36 s on 16 vCPUs (AMD EPYC).", "rev-vdW-DF2 single point on a slab in our DFT code, with a search for lower electronic states, 3 runs (87 to 91 atoms): 24 to 427 s each on 16 vCPUs (AMD EPYC).", "r²SCAN+rVV10 single point on a slab in our DFT code, with a search for lower electronic states, 2 runs (87 to 91 atoms): 135 to 343 s each on 16 vCPUs (AMD EPYC).", "optB88-vdW single point on a slab in our DFT code, with a search for lower electronic states, 2 runs (87 to 91 atoms): 43 to 103 s each on 16 vCPUs (AMD EPYC).", "RPBE single point on a slab in our DFT code, with a search for lower electronic states, 2 runs (87 to 91 atoms): 48 to 72 s each on 16 vCPUs (AMD EPYC).", "searches for saddles and their ends with a learned potential, and not DFT (91 atoms): 29 s on one shared H100.", "rev-vdW-DF2 force constants of an adsorbate by finite differences in our DFT code (91 atoms): 565 s on 16 vCPUs (AMD EPYC)."]}